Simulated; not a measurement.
{"formula": "TlInTe2", "space_group": "I4/mcm", "property": "relaxed structure and ground state", "method": {"name": "r²SCAN", "program": "VASP 6.6.1", "in_general": "The crystal is relaxed with density functional theory in VASP, a plane-wave PAW code, using r²SCAN, a meta-GGA functional, with spin. DFT starts from a learned potential's guess (PET-MAD or PET-OMat) where that lies near the starting structure, and from the starting structure too where the guess goes far. A few collinear magnetic orders are tried wherever a moment survives, and the relaxation keeps the starting symmetry unless such an order lowers it. All this is at 0 K, for perfectly ordered crystals, without zero-point energy, spin–orbit coupling, a Hubbard U or long-range dispersion forces. VASP gives the energies, forces and stresses, and our own optimiser moves the atoms and the cell, with the stress corrected for the finite cutoff.", "caveats": ["Spin–orbit coupling, which is left out, may narrow or close this gap. In our tests on 202 insulators with thallium, pooled over methods from PBE and r²SCAN to hybrids and G₀W₀, it took 0.15 eV off the gap in the median, and up to 1.0."]}, "values": {"volume_Å3_per_atom": 34.11, "density_g_per_cm3": 6.99, "formation_energy_eV_per_atom": -0.494, "cohesive_energy_eV_per_atom": 2.75, "band_gap_eV": 0.92, "least_direct_gap_eV": 1.07, "magnetic_order": "none"}, "structure": {"cell": {"a": 8.659, "c": 7.277}, "sites": [["Tl", "4a", 0, 0, 0.25], ["In", "4b", 0, 0.5, 0.25], ["Te", "8h", 0.1773, 0.6773, 0]], "relaxed_in": "r²SCAN", "starting_structure": "a measured one from the Crystallography Open Database", "before_relaxation": {"space_group": "I4/mcm", "cell": {"a": 8.478, "c": 7.185}, "sites": [["Tl", "4a", 0, 0, 0.25], ["In", "4b", 0, 0.5, 0.25], ["Te", "8h", 0.18, 0.68, 0]]}}, "measured": ["Measured at an unlisted temperature: a = 8.478 Å and c = 7.185 Å (Banys et al., Materials Letters 9, 269, 1990; COD 1537729). The relaxed volume is 5.7% larger. In the measured cell, the relaxed fractional coordinates put every atom within 0.04 Å of its measured place."], "notes_on_the_results": {"notes": ["Relaxed TlInTe₂: space group I4/mcm, 8 atoms in the primitive cell, 34.11 Å³ per atom, 6.99 g/cm³", "Neighbours: Tl has 2 Tl at 3.64 Å and 8 Te at 3.67 Å. In has 4 Te at 2.83 Å [InTe₄ tetrahedron, angles 100 to 114°]. Te has 2 In at 2.83 Å (80° apart) and 4 Tl at 3.67 Å. The shortest In–In distance is 3.64 Å.", "Formation energy: −0.494 eV per atom, from hcp Tl (space group P6_3/mmc), tetragonal In (space group I4/mmm) and trigonal Te (space group P3_121).", "Magnetism: no moments survive from a start with parallel spins.", "Band gap (r²SCAN): 0.92 eV, indirect, from the zone-boundary point k = (1, 0, 0) to a point near k = (0.5, 0.5, 0.26). The least direct gap is 1.07 eV, at a point near k = (1, 0, 0.07). Spin–orbit coupling, which is left out, may narrow or close this gap. In our tests on 202 insulators with thallium, pooled over methods from PBE and r²SCAN to hybrids and G₀W₀, it took 0.15 eV off the gap in the median, and up to 1.0. Here k is in the reciprocal axes of the conventional cell."]}, "run_times": {"this_calculation": ["VASP, r²SCAN single point (8 atoms, 3×3×3 k-mesh, spin-polarised, light settings): 93 s on 4 vCPUs (Intel Xeon).", "The learned potential PET-OMat, finite-difference Hessian to precondition DFT's relaxation, 2 runs (8 atoms): 7 to 8 s each on 4 vCPUs (AMD EPYC).", "VASP, r²SCAN relaxation, 2 runs (8 atoms): 5.4 min (3×3×3 k-mesh, 4 steps) and 7.2 min (72 k-points, 3 steps) on 4 vCPUs (Intel Xeon).", "VASP, r²SCAN single point with band energies (8 atoms, 72 k-points, bands at 78 k-points): 11 min on 4 vCPUs (Intel Xeon).", "Together these used 1.7 vCPU-hours."]}}